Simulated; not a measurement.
{"formula": "SmAlO3", "space_group": "Pnma", "property": "dielectric response", "method": {"name": "r²SCAN perturbation theory, at 0 K", "program": "our DFT code", "known_error": "In our tests against measurements, in r²SCAN, electronic permittivities of main-group and closed-shell compounds were typically 4% too high (65 crystals), and static ones under 20 were 4% off (85, mostly measured at room temperature); in oxides with 4f in the core, three electronic ones were within 7% and four static ones under 30 were 1 to 22% off."}, "notes": ["The indices and the reflectance, at normal incidence, hold well below the gap and above the vibrations, and the polarisability is by Clausius and Mossotti's relation. A single permittivity is a mean over directions, and the single index and the reflectance follow from the mean electronic permittivity. The principal indices are listed lowest first, and the birefringence is their spread.", "Tensors have x along a and y in the plane of a and b, and a Born tensor is that of the atom at its site's listed position, with a row for each direction of the field. An element's sites are numbered in the structure's order.", "The listed frequencies are harmonic, at Γ and transverse, with each degenerate set given once. Stability away from Γ wasn't calculated.", "The remaining notes are on the crystal's structure and ground state.", "Sm is calculated as trivalent, with its 4f electrons held in the core, so their moment and levels are left out. Its PAW file is pslibrary's, regenerated with an added f projector that was set by agreement with VASP.", "Sm's empty 4f level may really lie below the conduction band, and narrow the gap.", "The gap in r²SCAN is usually too narrow, unless a real 4f level lies inside it."], "values": {"static_permittivity": 19.2, "electronic_permittivity": 4.09, "ionic_permittivity": 15.1, "refractive_index": 2.02, "principal_refractive_indices": [2.002, 2.023, 2.042], "birefringence": 0.04, "reflectance_below_the_gap": 0.114, "electronic_polarisability_Å3_per_formula_unit": 6.32, "static_permittivity_tensor": [[21.0, 0, 0], [0, 18.1, 0], [0, 0, 18.4]], "electronic_permittivity_tensor": [[4.09, 0, 0], [0, 4.01, 0], [0, 0, 4.17]], "born_charges_e": [{"site": "Sm", "mean": 4.09, "tensor": [[4.09, 0, -0.01], [0, 3.92, 0], [0.16, 0, 4.27]]}, {"site": "Al", "mean": 2.96, "tensor": [[2.92, -0.07, 0.16], [0.01, 2.98, 0.24], [-0.03, -0.13, 2.98]]}, {"site": "O1", "mean": -2.35, "tensor": [[-2.23, 0, -0.1], [0, -2.37, 0], [-0.21, 0, -2.45]]}, {"site": "O2", "mean": -2.35, "tensor": [[-2.39, 0.02, 0.01], [0.06, -2.27, -0.06], [0, -0.09, -2.4]]}], "infrared_active_frequencies_cm-1": [126, 137, 193, 205, 213, 260, 324, 326, 366, 388, 407, 432, 434, 439, 441, 453, 492, 497, 552, 555, 632, 643, 650, 659, 676], "permittivity_that_each_adds": [0.06, 0.37, 3.75, 3.14, 3.05, 0.0, 0.02, 0.01, 0.06, 0.13, 0.0, 0.03, 1.36, 1.32, 0.23, 1.15, 0.07, 0.07, 0.0, 0.01, 0.0, 0.1, 0.09, 0.0, 0.06], "other_optical_frequencies_cm-1": [83, 97, 115, 146, 149, 151, 160, 195, 197, 221, 254, 306, 351, 353, 359, 393, 400, 419, 434, 478, 480, 487, 499, 503, 515, 531, 575, 616, 655, 668, 731, 760], "highest_polar_longitudinal_frequency_cm-1": 754}, "measured": ["The measured static permittivity is 20.22, by microwave dielectric measurement, on a dense polycrystal (Li et al., Journal of Advanced Ceramics, 2020).", "A static permittivity can change greatly with temperature where a phonon is soft.", "Measured: static permittivity 20 (perovskite, ceramic, at microwave frequency)."], "structure": {"cell": {"a": 5.291, "b": 7.47, "c": 5.283}, "sites": [["Sm", "4c", 0.0292, 0.25, 0.4927], ["Al", "4a", 0, 0, 0], ["O", "4c", 0.4896, 0.25, 0.568], ["O", "8d", 0.2229, 0.5364, 0.7237]], "relaxed_in": "r²SCAN", "starting_structure": "a measured one from the Crystallography Open Database"}, "ground_state": {"method": "r²SCAN", "program": "our DFT code", "energy_above_hull_meV_per_atom": 0, "magnetic_order_without_4f_moments": "none"}, "notes_on_the_results": {"notes": ["Of the 15.1 that the ions add to the mean permittivity, 3.75 comes from the vibration at 193 cm⁻¹ (kinetic energy 50% O, 35% Sm and 15% Al), 3.14 from that at 205 cm⁻¹ (51% O, 32% Sm and 17% Al) and 3.05 from that at 213 cm⁻¹ (50% O, 32% Sm and 18% Al). The lowest vibration that adds 0.1 or more is at 137 cm⁻¹ (89% Sm), and adds 0.37. The polar vibrations' mean frequency, weighted by what each adds and taken over inverse squares, is 229 cm⁻¹.", "The lowest optical vibration's kinetic energy is 88% Sm and 12% O, and the highest one's 100% O.", "The structure's symmetry forbids piezoelectricity."]}, "run_times": {"this_property": ["Our DFT code, r²SCAN DFPT Γ-point phonons, permittivity and Born charges with their ground state (20 atoms, 54 k-points): 2.5 min on 16 vCPUs (AMD EPYC)."]}}